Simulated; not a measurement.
{"fragment": "MoN", "formula": "MoN", "face": "Mo(110)", "about": "Part of a network of reactions for the thermal atomic layer deposition of Mo on itself. The slab was cut from the crystal at rev-vdW-DF2's lattice (a = 3.149 Å), and is 6.7 Å thick, with its lowest 50% of atoms held. In rev-vdW-DF2's tests of this slab with Cl, CO and an adatom, a finer k-mesh than the energies' moved an energy of adsorption by up to 0.03 eV (1.5%), a wider cell (where the site was the same) by 0.02 eV (0.8%), and more held layers by 0.02 eV (0.9%), where the percentages are of those energies' mean size. ", "method": "Plane-wave PAW DFT. rev-vdW-DF2 made the structures and vibrations, from starts that learned potentials proposed, and r²SCAN+rVV10, optB88-vdW and RPBE are single points on those structures. optB88-vdW is close kin to rev-vdW-DF2, so their agreement shows little, and RPBE has no dispersion, so it binds large fragments too weakly. A star marks what is adsorbed. Each fragment is alone in its cell on a clean face, where a film that grows is crowded and rough. Energies are electronic, with no zero-point energy unless they say so. The slab is Mo64, with its lowest 32 atoms held, in a cell of 1.12 nm² by 22.5 Å, with a dipole correction. Its k-mesh is 2×2 shifted for structures and 3×3 for energies, which are extrapolated from a Gaussian smearing of 0.2 eV. Each energy had a search for lower electronic states. rev-vdW-DF2's also tested for a magnet, and the other methods have spin only where it found one. Free molecules and solids were relaxed in rev-vdW-DF2 too, in cells and meshes of their own, and each method has one cutoff for them and the slab. Atoms count as bonded within 1.22 times the sum of their covalent radii plus 0.1 Å, and hollows of different stacking aren't told apart. Wavenumbers are with the slab held still, so by the reduced mass the stretch of a bond to one of its atoms is too low, by up to about half where that atom is much the lighter.", "search": "The learned potential PET-MAD relaxed 40 starts, which were made by docking it at random sites. It then tried 16 changes to the lowest. Another learned potential relaxed 48 more starts. DFT relaxed 2 of the proposed structures.", "known_errors": ["Against 9 binding energies of H, O and small molecules on Ru, Rh and Ir, derived from measurements, the mean absolute error was 0.33 eV (29% of the mean size) in rev-vdW-DF2, 0.49 (43%) in r²SCAN+rVV10, 0.33 (29%) in optB88-vdW and 0.29 (25%) in RPBE. In rev-vdW-DF2, all of them were too strong. RPBE's error is mostly that of NH₃ and two alkanes, which it binds too weakly or not at all. In rev-vdW-DF2, 7 differences between them of over 0.2 eV (0.61 on average) were 25% off, and 100% had the right sign. So rev-vdW-DF2 missed our pass mark (0.2 eV and 25%, with differences under 50% off and 85% right in sign). Trends between faces are barely tested. No measured case had a halogen, a precursor or a large ligand, or was on Mo or a compound.", "In all 26 whole reactions that were checked against tabulated enthalpies (of metal halides, carbonyls and RuO₄), all four methods put the way from the gaseous precursor to the film too far uphill, by a mean 1.6 to 1.9 eV a molecule (47% to 57% of the mean size). Their spread doesn't show this error, and how it's shared among the steps is unknown.", "A random 75 early fragments were searched again, about three times as hard and from another seed. In rev-vdW-DF2 that found a state over 0.1 eV lower (3% of a mean formation energy) in 6 of them, by at most 0.8 eV. The larger ones among them had had about 50 to 65 starts on PET-MAD, where later ones have 112."], "formation_energy_eV": {"reaction": "Mo(solid) + NH3(g) → MoN* + 1.5 H2(g)", "rev-vdW-DF2": 0.13, "r²SCAN+rVV10": 0.22, "optB88-vdW": 0.02, "RPBE": 0.43, "range": "0.41 eV, 205% of their mean size (0.20 eV without RPBE)", "signs": "too near zero to tell"}, "in_rev-vdW-DF2": {"bonded": "Mo to 4 Mo; N to 3 Mo", "bonds_to_the_slab_Å": {"Mo1–Mo(s)": [2.44, 2.44, 2.82, 3.0], "N2–Mo(s)": [2.04, 2.09, 2.14]}, "own_bonds_Å": {"Mo1–N2": 2.03}, "bader_charge_e": -0.95, "bader_charges_e": {"Mo1": 0.31, "N2": -1.26}, "work_function_eV": {"clean": 4.84, "with_it": 4.46}, "d_band_centre_of_the_bonded_atoms_when_clean_eV": -0.21, "largest_move_of_a_slab_atom_Å": 0.21, "wavenumbers_cm-1": "95 128 218 362 480 503", "poses_and_their_eV_above_it_on_the_structures_mesh": [["Mo to 4 Mo; N to 3 Mo", 0.0], ["Mo to 4 Mo; N to 3 Mo", 0.28]], "structure_Å": "Mo1 0.00 0.00 1.88; N2 0.32 -1.93 1.33; Mo(s) -1.09 -1.07 -0.02; Mo(s) -1.89 1.48 0.09; Mo(s) 1.83 -1.18 0.09; Mo(s) 0.85 1.41 0.07; Mo(s) 0.00 -3.56 0.16"}, "run_times": ["a search for a fragment's poses with the learned potential PET-MAD (66 atoms): 140 s on 16 vCPUs (AMD EPYC).", "relaxations with a learned potential, and not DFT (66 atoms): 7 s on one shared H100.", "rev-vdW-DF2 relaxation of a slab, 3 runs (64 to 66 atoms): 29 to 123 s each on 16 vCPUs (AMD EPYC).", "rev-vdW-DF2 single point on a slab, with a search for lower electronic states, 3 runs (64 to 66 atoms): 19 to 350 s each on 16 vCPUs (AMD EPYC).", "r²SCAN+rVV10 single point on a slab, with a search for lower electronic states, 2 runs (64 to 66 atoms): 123 to 199 s each on 16 vCPUs (AMD EPYC).", "optB88-vdW single point on a slab, with a search for lower electronic states, 2 runs (64 to 66 atoms): 37 to 84 s each on 16 vCPUs (AMD EPYC).", "RPBE single point on a slab, with a search for lower electronic states, 2 runs (64 to 66 atoms): 32 to 66 s each on 16 vCPUs (AMD EPYC).", "rev-vdW-DF2 force constants of an adsorbate by finite differences in the DFT code (66 atoms): 198 s on 16 vCPUs (AMD EPYC)."]}